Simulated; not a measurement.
{"formula": "ErPtGe", "space_group": "Pnma", "property": "relaxed structure and formation energy", "method": {"name": "r²SCAN", "program": "our DFT code", "known_error": "On compounds of trivalent lanthanides with 4f in the core in our tests, it missed measured volumes by 1.5% and five formation enthalpies by 0.1 eV per atom on average. Its competing phases and elements may have used one too. Put on one zero, their energies agreed within 0.13 meV per atom in nine of ten, but about one magnetic run in fifty ended in another state."}, "notes": ["A learned potential took the relaxation's first steps, and DFT finished it. No distortion of lower symmetry was looked for, except any that an order of spins or orbitals brings, so the crystal may be unstable against one.", "The values with spin–orbit coupling rest on a further run, with no atom moved. All the others leave it out. In our tests on six compounds, our DFT code and VASP differed by 0.01 eV per atom on average in the coupling's effect on the formation energy. The coupling's change in the states at the Fermi level is from a coarse mesh of k-points, which in our tests left it up to 0.06 per eV per atom off.", "The hull is built from a list of measured and predicted phases of these elements, in the same method. Most of those were relaxed by a learned potential and then loosely by DFT, which in a few left the potential's cell as it was.", "The states at the Fermi level are averaged over about 0.1 eV.", "The formation energy is relative to hcp Er (taken without spin, though weak 5d moments would lower it by about 20 meV per atom), fcc Pt and diamond Ge.", "Er is calculated as trivalent, with its 4f electrons held in the core, so their moment and levels are left out. Its PAW file is pslibrary's, regenerated with an added f projector that was set by agreement with VASP.", "Holding 4f in the core leaves false steps in formation energy from one lanthanide to the next. The energy above the hull mostly cancels these steps. A frozen 4f shell overstates the lanthanides' contraction. In our r²SCAN tests against measured cells, insulators' volumes were typically 2% too large with Pr or Nd and 1 to 2% too small with Dy to Tm, against 0.5% too large with Y, La or Lu.", "Its values with spin–orbit coupling are our DFT code's without it, plus the changes that VASP finds in r²SCAN, since our DFT code can't add it with our PAW files that hold 4f electrons in the core."], "values": {"formation_energy_eV_per_atom": -1.245, "energy_above_hull_meV_per_atom": 0, "band_gap_eV": 0.0, "states_at_fermi_level_per_eV_per_atom": 0.37, "unenhanced_sommerfeld_coefficient_mJ_per_K2_per_mol_of_atoms": 0.88, "density_g_per_cm3": 12.76, "volume_Å3_per_atom": 18.87, "magnetic_order_without_4f_moments": "none", "formation_energy_with_spin_orbit_eV_per_atom": -1.225, "band_gap_with_spin_orbit_eV": 0.0, "states_at_fermi_level_with_spin_orbit_per_eV_per_atom": 0.38, "dimensions_of_bonding": 3, "is_polar": false, "nearest_neighbours_Å": {"Pt–Ge": 2.53, "Er–Pt": 2.97}, "neighbours": {"Er": "6 Pt at 2.97 to 3.21 Å, 6 Ge at 2.98 to 3.18 Å and 2 Er at 3.54 Å", "Pt": "4 Ge (2 at 2.53, 1 at 2.57 and 1 at 2.75 Å) and 6 Er at 2.97 to 3.21 Å", "Ge": "4 Pt (2 at 2.53, 1 at 2.57 and 1 at 2.75 Å) and 6 Er at 2.98 to 3.18 Å"}, "shortest_distances_of_other_pairs_Å": {"Ge–Ge": 3.67, "Pt–Pt": 3.79}, "lowest_mixture_of_other_formulas": [{"formula": "Er3Pt4Ge2", "space_group": "C2/m", "share_of_atoms": 0.5, "formation_energy_eV_per_atom": -1.225, "structure_is_from": "Alexandria"}, {"formula": "Er2PtGe2", "space_group": "C2/m", "share_of_atoms": 0.278, "formation_energy_eV_per_atom": -1.115, "structure_is_from": "Alexandria"}, {"formula": "ErPtGe2", "space_group": "Immm", "share_of_atoms": 0.222, "formation_energy_eV_per_atom": -0.913, "structure_is_from": "the Materials Project"}], "energy_above_that_mixture_meV_per_atom": -120}, "structure": {"cell": {"a": 6.947, "b": 4.325, "c": 7.538}, "sites": [["Er", "4c", 0.0033, 0.25, 0.2043], ["Pt", "4c", 0.2947, 0.25, 0.9164], ["Ge", "4c", 0.1901, 0.25, 0.5896]], "relaxed_in": "r²SCAN", "before_relaxation": {"source": "a calculated one from the Materials Project", "space_group": "Pnma", "cell": {"a": 6.944, "b": 4.334, "c": 7.534}, "sites": [["Er", "4c", 0.0028, 0.25, 0.2048], ["Pt", "4c", 0.2942, 0.25, 0.9163], ["Ge", "4c", 0.1905, 0.25, 0.5886]]}}, "measured": ["The measured magnetic order is antiferromagnetic, in a collinear pattern that doubles one cell axis, by neutron diffraction, at low temperature (Penc et al., Journal of Physics: Condensed Matter, 1999). The calculation holds the 4f electrons of Er in the core, and so leaves out their moments.", "The measured Néel temperature is 4.1 K, by neutron diffraction or magnetometry (Penc et al., Journal of Physics: Condensed Matter, 1999). The calculation holds the 4f electrons of Er in the core, and so leaves out their moments.", "A real order can be non-collinear, or repeat over a longer distance than any of the few arrangements that are calculated."], "notes_on_the_results": {"notes": ["Another structure of this formula, one built by analogy with a form of CePtGe, in space group Pmmn, lies 5 meV per atom below the crystal, which counts as a tie, and has nearly the same volume.", "The relaxed crystal is itself among the listed phases, one from the Materials Project, and the Materials Project or the COD lists a sample in its space group.", "No lower state came from starting with parallel spins."]}, "run_times": {"relaxation_and_ground_state": ["The learned potential PET-OMat, first guess at the structure, which DFT may not use (12 atoms): 8 s on 4 vCPUs (Intel Xeon).", "Our DFT code, r²SCAN single point, 4 runs (12 atoms): from 13 s (144 k-points, light settings) to 24 s (144 k-points, spin-polarised, light settings) on 4 vCPUs (AMD EPYC), summing to 78 s.", "Our DFT code, r²SCAN single point (12 atoms, 400 k-points): 10 s on 16 vCPUs (AMD EPYC).", "Our DFT code, r²SCAN relaxation, 2 runs (12 atoms): 17 s (168 k-points, 6 steps) and 19 s (400 k-points, 5 steps) on 16 vCPUs (AMD EPYC).", "Our DFT code, r²SCAN single point with band energies (12 atoms, 192 k-points, bands at 198 k-points): 16 s on 16 vCPUs (AMD EPYC)."]}}